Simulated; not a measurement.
{"step": "CH3O* → CH3* + O*", "face": "TiN(100)", "about": "Part of a network of reactions for the thermal atomic layer deposition of TiN on itself. The slab was cut from the crystal at rev-vdW-DF2's lattice (a = 4.230 Å), and is 6.4 Å thick, with its lowest 50% of atoms held and N and Ti outermost. In rev-vdW-DF2 it had the lowest surface energy of 6 endings with the film's own formula, of 6 low-index faces that aren't polar, each in its smallest cell. In rev-vdW-DF2's tests of this slab with Cl, CO and an adatom, a finer k-mesh than the energies' moved an energy of adsorption by up to 0.03 eV (1.4%), a wider cell (where the site was the same) by 0.010 eV (0.5%), and more held layers by 0.12 eV (6.2%), where the percentages are of those energies' mean size. Its low work function can bring the program's warning of density in the vacuum, but 7.5 Å more vacuum moved the energies of NH₃, NH₂ and Br by under 0.001 eV (0.1% of their binding). Vibrations are taken on a rigid slab, so by the reduced mass the stretch of a bond to one of its N, other than H's, can be a quarter or more too low.", "method": "Plane-wave PAW DFT in our DFT code. rev-vdW-DF2 made the structures and vibrations, from starts that learned potentials proposed, and r²SCAN+rVV10, optB88-vdW and RPBE are single points on those structures. optB88-vdW is close kin to rev-vdW-DF2, so their agreement shows little, and RPBE has no dispersion, so it binds large fragments too weakly. A star marks what is adsorbed. Each fragment is alone in its cell on a clean face, where a film that grows is crowded and rough. Energies are electronic, with no zero-point energy unless they say so. The slab is Ti48N48, with its lowest 48 atoms held, in a cell of 1.07 nm² by 22.5 Å, with a dipole correction. Its k-mesh is 2×2 shifted for structures and 3×3 for energies, which are extrapolated from a Gaussian smearing of 0.2 eV. Each energy had a search for lower electronic states. rev-vdW-DF2's also tested for a magnet, and the other methods have spin only where it found one. Wavenumbers are with the slab held still, so by the reduced mass the stretch of a bond to one of its atoms is too low, by up to about half where that atom is much the lighter. Reactants and products are each at their lowest found, and apart, from runs that aren't among those timed here. Atoms count as bonded within 1.22 times the sum of their covalent radii plus 0.1 Å, and hollows of different stacking aren't told apart.", "search": "The learned potential PET-MAD began 18 scans and 40 guesses with the bonds half made, and refined the lowest, which it also tried at 24 other places. Another learned potential climbed from 32 copies of the lowest tops. DFT tried 3 of the lowest paths, and a lower one may exist. Moves between sites and conformers are taken to be faster than the step. One calculator jumped between all these structures, which is the likely cause of any warning on its trajectory's energy.", "known_errors": ["Against 15 barriers of small molecules on Ru, Rh, Ir and NiAl, derived from measurements (three are those of functionals that match molecular beams, one of them RPBE), the mean absolute error was 0.41 eV (46% of the mean size) in rev-vdW-DF2, 0.50 (55%) in r²SCAN+rVV10, 0.35 (39%) in optB88-vdW and 0.16 (18%) in RPBE. On average rev-vdW-DF2 put the 7 from the gas 0.56 eV (77%) too low, the 5 splittings on the surface 0.29 eV (31%) too low and the 3 recombinations 0.28 eV (22%) too high. In rev-vdW-DF2, 29 differences between them of over 0.2 eV (0.87 on average) were 58% off, and 86% had the right sign. So rev-vdW-DF2 missed our pass mark (0.2 eV and 25%, with differences under 50% off and 85% right in sign). RPBE met it. Trends between faces are barely tested. No measured case had a halogen, a precursor or a large ligand, or was on Mo or a silicide.", "A random 162 steps were searched again on PET-MAD alone, about three times as hard and from another seed. In rev-vdW-DF2 its top was over 0.1 eV lower (about 14% of a typical barrier) in 24, and that much higher in 11. Only 10 of the lower ones were converged saddles that lead to the products, and those were at most 0.5 eV lower.", "As a test of the program alone, VASP made r²SCAN+rVV10 single points on the same structures for 1099 steps of smaller fragments without spin. Its barriers differed from our DFT code's by a mean 0.004 eV (0.6% of their mean size), and by at most 0.03."], "outcome": "The top is a saddle that was converged on DFT's forces, with a negative curvature along its mode. DFT relaxations from its two sides gave the structures before and after it. Those could stop at 0.05 eV/Å, so either may be a shelf and no true minimum.", "top_above_the_reactants_eV": {"rev-vdW-DF2": 2.05, "r²SCAN+rVV10": 2.01, "optB88-vdW": 1.98, "RPBE": 2.07, "range": "0.09 eV, 4% of their mean size (0.07 eV without RPBE)"}, "reaction_energy_eV": {"rev-vdW-DF2": 0.04, "r²SCAN+rVV10": -0.21, "optB88-vdW": -0.1, "RPBE": -0.2, "range": "0.25 eV, 182% of their mean size (0.25 eV without RPBE)", "signs": "differ"}, "rates": {"about": "By transition-state theory, at kT/h over the highest in free energy of the top and the two sides, with no tunnelling, diffusion or count of equivalent paths. Where two fragments meet, a constant is per site, and is to be multiplied by both coverages. The adsorbate's atoms vibrate harmonically on a rigid slab, with imaginary modes and those under 50 cm⁻¹ raised to that, which understates the entropy of what is loosely bound.", "°C": [200, 300, 400], "forward": {"rev-vdW-DF2_zero_point_change_to_the_top_eV": -0.12, "rev-vdW-DF2_prefactor_over_the_top_at_300_°C_per_s": "7.4e+12", "log10_rate_constant_per_s": {"rev-vdW-DF2": [-7.8, -4.1, -1.5], "r²SCAN+rVV10": [-7.4, -3.8, -1.2], "optB88-vdW": [-7.0, -3.5, -1.0], "RPBE": [-8.0, -4.3, -1.7], "range": [1.0, 0.8, 0.7], "range_without_RPBE": [0.8, 0.6, 0.5]}}, "backward": {"rev-vdW-DF2_zero_point_change_to_the_top_eV": -0.02, "rev-vdW-DF2_prefactor_over_the_top_at_300_°C_per_s": "5.5e+12", "log10_rate_constant_per_s": {"rev-vdW-DF2": [-8.5, -4.8, -2.2], "r²SCAN+rVV10": [-10.8, -6.6, -3.7], "optB88-vdW": [-9.3, -5.4, -2.7], "RPBE": [-11.3, -7.1, -4.1], "range": [2.8, 2.3, 1.9], "range_without_RPBE": [2.3, 1.8, 1.5]}}}, "in_rev-vdW-DF2": {"apart": {"CH3O*": "O to 1 Ti", "CH3*": "C to 1 Ti", "O*": "O to 1 Ti"}, "along_the_path": {"before": {"eV_against_the_top_on_the_structures_mesh": -2.1, "parting_C1–O5_Å": 1.39, "bonded": "O to 1 Ti"}, "top": {"eV_against_the_top_on_the_structures_mesh": 0.0, "parting_C1–O5_Å": 2.0, "bonded": "C to 1 Ti; H to 1 Ti; O to 1 Ti"}, "after": {"eV_against_the_top_on_the_structures_mesh": -1.84, "parting_C1–O5_Å": 3.29, "bonded": "C to 1 Ti; O to 1 Ti"}}, "at_the_top": {"bonds_to_the_slab_Å": {"C1–Ti(s)": [2.64], "H2–Ti(s)": [2.07], "O5–Ti(s)": [1.73]}, "own_bonds_Å": {"C1–H2": 1.13, "C1–H3": 1.09, "C1–H4": 1.09}, "bader_charge_e": -0.87, "bader_charges_e": {"C1": -0.01, "H2": -0.08, "H3": 0.04, "H4": 0.04, "O5": -0.87}, "work_function_eV": {"clean": 3.17, "with_it": 3.71}, "d_band_centre_of_the_bonded_atoms_when_clean_eV": 0.79, "moment_of_the_cell_μB": 0.68, "largest_move_of_a_slab_atom_Å": 0.48, "wavenumbers_cm-1": "596i 54 122 144 160 189 586 650 793 1085 1301 1398 2664 3062 3160", "structure_Å": "C1 0.00 0.00 2.48; H2 -0.84 0.56 1.98; H3 -0.40 -0.84 3.05; H4 0.62 0.70 3.04; O5 1.62 -1.08 2.03; Ti(s) -0.60 0.39 -0.07; Ti(s) 1.86 -1.25 0.33"}}, "notes": ["The top's structure and vibrations were found without spin. Its single point has spin, which lowers it by 0.04 eV in rev-vdW-DF2."], "doubts": ["Some of these results are doubtful; see the notes after them."], "notes_on_the_results": {"doubts": ["The top has a force of 0.50 eV/Å in the run that gave its energy."]}, "run_times": ["a search for a fragment's poses with the learned potential PET-MAD (101 atoms): 193 s on 16 vCPUs (Intel Xeon).", "a search for a step's saddles with the learned potential PET-MAD (101 atoms): 630 s on 16 vCPUs (AMD EPYC).", "rev-vdW-DF2 search for a saddle and its ends in our DFT code, with the learned potential PET-MAD choosing the steps, 2 runs (101 atoms): 852 to 1,607 s each on 16 vCPUs (Intel Xeon).", "rev-vdW-DF2 relaxation of a slab in our DFT code (96 atoms): 72 s on 16 vCPUs (Intel Xeon).", "rev-vdW-DF2 single point on a slab in our DFT code, with a search for lower electronic states, 3 runs (96 to 101 atoms): 50 to 499 s each on 16 vCPUs (AMD EPYC, Intel Xeon).", "r²SCAN+rVV10 single point on a slab in our DFT code, with a search for lower electronic states (96 atoms): 131 s on 16 vCPUs (AMD EPYC).", "optB88-vdW single point on a slab in our DFT code, with a search for lower electronic states (96 atoms): 105 s on 16 vCPUs (Intel Xeon).", "RPBE single point on a slab in our DFT code, with a search for lower electronic states (96 atoms): 47 s on 16 vCPUs (Intel Xeon).", "searches for saddles and their ends with a learned potential, and not DFT (101 atoms): 36 s on one shared H100.", "r²SCAN+rVV10 single point on a slab in our DFT code, with a search for lower electronic states (101 atoms): 273 s on 32 vCPUs (Intel Xeon).", "optB88-vdW single point on a slab in our DFT code, with a search for lower electronic states (101 atoms): 350 s on 32 vCPUs (AMD EPYC).", "RPBE single point on a slab in our DFT code, with a search for lower electronic states (101 atoms): 306 s on 32 vCPUs (AMD EPYC).", "rev-vdW-DF2 force constants of an adsorbate by finite differences in our DFT code (101 atoms): 635 s on 16 vCPUs (AMD EPYC)."]}